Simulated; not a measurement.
{"formula": "CsGaH4", "space_group": "Pnma", "property": "relaxed structure and formation energy", "method": {"name": "r²SCAN", "program": "dft", "known_error": "On compounds other than oxides and halides in our tests, it missed measured formation enthalpies by 0.06 eV per atom and volumes by 1.6% on average. Its competing phases and elements may have used one too. Put on one zero, their energies agreed within 0.13 meV per atom in nine of ten, but about one magnetic run in fifty ended in another state."}, "notes": ["A learned potential took the relaxation's first steps, and DFT finished it. No distortion of lower symmetry was looked for, except any that an order of spins or orbitals brings, so the crystal may be unstable against one.", "The hull is built from a list of measured and predicted phases of these elements, in the same method. Most of those were relaxed by a learned potential and then loosely by DFT, which in a few left the potential's cell as it was.", "The formation energy leaves out zero-point energy, which matters with so much hydrogen.", "A label such as H1 counts that element's sites, in the structure's order.", "The formation energy is relative to bcc Cs, α-Ga and H₂ molecules.", "The gap in r²SCAN is typically 20 to 30% too narrow, by our tests."], "structure": {"cell": {"a": 9.974, "b": 5.839, "c": 7.95}, "sites": [["Cs", "4c", 0.1966, 0.25, 0.1517], ["Ga", "4c", 0.0405, 0.25, 0.704], ["H", "4c", 0.1323, 0.25, 0.5416], ["H", "4c", 0.3853, 0.25, 0.8385], ["H", "8d", 0.0735, 0.0298, 0.815]], "relaxed_in": "r²SCAN", "before_relaxation": {"source": "a calculated one from the Open Quantum Materials Database", "space_group": "Pnma", "cell": {"a": 9.811, "b": 5.844, "c": 7.759}, "sites": [["Cs", "4c", 0.1845, 0.25, 0.1641], ["Ga", "4c", 0.0602, 0.25, 0.696], ["H", "4c", 0.1767, 0.25, 0.5525], ["H", "4c", 0.4099, 0.25, 0.882], ["H", "8d", 0.0796, 0.0283, 0.8157]]}}, "values": {"formation_energy_eV_per_atom": -0.279, "energy_above_hull_meV_per_atom": 0, "cohesive_energy_eV_per_atom": 2.42, "band_gap_eV": 5.29, "gap_is_direct": true, "least_direct_gap_eV": 5.29, "density_g_per_cm3": 2.96, "volume_Å3_per_atom": 19.29, "magnetic_order": "none", "dimensions_of_bonding": 3, "is_polar": false, "nearest_neighbours_Å": {"Ga–H": 1.58, "Cs–H": 3.1}, "neighbours": {"Cs": "12 H at 3.10 to 3.49 Å", "Ga": "4 H (2 at 1.58 and 2 at 1.59 Å) [GaH₄ tetrahedron]", "H1": "1 Ga at 1.58 Å and 3 Cs (1 at 3.17 and 2 at 3.49 Å)", "H2": "1 Ga at 1.58 Å and 3 Cs (1 at 3.12 and 2 at 3.38 Å)", "H3": "1 Ga at 1.59 Å and 3 Cs (1 at 3.10, 1 at 3.16 and 1 at 3.21 Å)"}, "shortest_distances_of_other_pairs_Å": {"Cs–Ga": 3.88}, "lowest_mixture_of_other_formulas": [{"formula": "CsGaH3", "space_group": "P-1", "share_of_atoms": 0.833, "formation_energy_eV_per_atom": -0.292, "structure_is_from": "Alexandria"}, {"formula": "H2", "share_of_atoms": 0.167}], "energy_above_that_mixture_meV_per_atom": -35}, "notes_on_the_results": {"notes": ["Another structure of this formula, one from the Materials Project in space group P4_2/nmc, lies 3 meV per atom above the crystal, which counts as a tie, and its volume is about 3% larger.", "No moments survive from a start with parallel spins.", "The band gap is direct, at Γ."]}, "run_times": {"relaxation_and_ground_state": ["The learned potential PET-MAD, first guess at the structure, which DFT may not use (24 atoms): 11 s on 4 vCPUs (Intel Xeon).", "r²SCAN single point (24 atoms, 24 k-points, spin-polarised): 19 s on 4 vCPUs (AMD EPYC).", "r²SCAN single point (24 atoms, 90 k-points): 9 s on 16 vCPUs (AMD EPYC).", "r²SCAN relaxation (24 atoms, 24 k-points, 13 steps): 22 s on 16 vCPUs (AMD EPYC).", "r²SCAN single point with band energies (24 atoms, 24 k-points, bands at 57 k-points): 11 s on 16 vCPUs (AMD EPYC).", "r²SCAN single point with band energies (24 atoms, 24 k-points, bands at 4 k-points): 8 s on 4 vCPUs (AMD EPYC).", "Together these used 14 vCPU-minutes."]}}